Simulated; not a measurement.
{"formula": "Sr3Ge2B6O16", "space_group": "P-1", "property": "spin–orbit splittings at the band edges", "method": {"name": "r²SCAN with spin–orbit coupling", "program": "dft", "known_error": "In our tests on 11 semiconductors with no atom heavier than tellurium, r²SCAN's split-off energies were typically 5% under the measured ones (in Carrier and Wei, arXiv:cond-mat/0403409), while its gaps are usually too narrow, and its spin splittings have had only one test against measurement (Sakano et al., arXiv:1205.3005)."}, "notes": ["The bands, and so the gap, were made self-consistent with spin–orbit coupling, with no atom moved.", "The crystal has an inversion, which with time reversal keeps every level twofold, so no band's spins are split.", "Coordinates of k are in the reciprocal axes of the conventional cell.", "The remaining notes are on the crystal's structure and ground state.", "The gap in r²SCAN is typically 20 to 30% too narrow, by our tests."], "values": {"r²SCAN_gap_without_the_coupling_eV": 5.37, "r²SCAN_gap_with_the_coupling_eV": 5.37, "valence_top_at": "near k = (−0.39, 0.1, 0.21)", "conduction_bottom_at": "Γ", "valence_spin_splitting_meV": 0, "valence_spin_splitting_coefficient_α_eV_Å": 0, "conduction_spin_splitting_meV": 0, "conduction_spin_splitting_coefficient_α_eV_Å": 0}, "structure": {"cell": {"a": 5.005, "b": 7.344, "c": 8.482, "alpha": 76.51, "beta": 77.21, "gamma": 89.74}, "sites": [["Sr", "1a", 0, 0, 0], ["Sr", "2i", 0.0968, 0.593, 0.7575], ["Ge", "2i", 0.2991, 0.1856, 0.553], ["B", "2i", 0.2706, 0.7422, 0.3043], ["B", "2i", 0.46, 0.3116, 0.9606], ["B", "2i", 0.461, 0.0902, 0.2409], ["O", "2i", 0.0293, 0.3075, 0.6406], ["O", "2i", 0.1869, 0.3216, 0.9884], ["O", "2i", 0.2662, 0.1829, 0.3534], ["O", "2i", 0.2934, 0.9641, 0.6886], ["O", "2i", 0.3307, 0.9347, 0.2044], ["O", "2i", 0.3749, 0.6112, 0.1974], ["O", "2i", 0.387, 0.704, 0.4541], ["O", "2i", 0.4089, 0.7722, 0.9147]], "relaxed_in": "r²SCAN", "starting_structure": "a measured one from the Crystallography Open Database"}, "ground_state": {"method": "r²SCAN", "program": "dft", "energy_above_hull_meV_per_atom": 0, "magnetic_order": "none"}, "notes_on_the_results": {"notes": ["Without the coupling, neither edge is a threefold level that lies clear of the other bands, so no split-off energy is given."]}, "run_times": {"this_property": ["r²SCAN+SOC single point with band energies (27 atoms, 36 k-points, with a search for the band edges): 25 min on 16 vCPUs (AMD EPYC)."]}}